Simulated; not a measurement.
{"compound": "Gd(thd)3(bipy)", "formula": "C43H65GdN2O6", "g_per_mol": 863.3, "ligands_with_charges_guessed_from_their_bond_lengths": {"thd": "CC(C)(C)C(=O)C=C([O-])C(C)(C)C, bound by 2 O in the start", "bipy": "c1ccnc(c1)-c1ccccn1, bound by 2 N in the start"}, "crystal": "This packing is hypothetical. The start is the measured structure of Dy(thd)3(bipy) (at 100 K, Qian et al., 2015, doi:10.1039/C5SC01245G; COD 1519646), with its Dy replaced by Gd. A real crystal of the compound, if there is one, may pack or join in another way, which would probably make it less volatile. As it's used here, it's in P-1 and is made of molecules, with 2 C43H65GdN2O6 in a primitive cell.", "method": "Plane-wave PAW DFT in VASP 6.6.1, at 520 eV, without spin–orbit coupling. rev-vdW-DF2 relaxed the crystal, with its cell and in its starting symmetry unless a mode at Γ proved clearly unstable, and the free molecule. r²SCAN-D4, r²SCAN+rVV10 and, in all but the dearest crystals, PBE0-D4 are single points on those structures. The compound is taken to stay this crystal and to evaporate whole: melting, other crystal forms, the loss of a ligand and decomposition weren't calculated, so a value doesn't show that it can be sublimed. Each molecule is in a cube that keeps it over 9 Å from its images, with a dipole correction. The crystal's k-mesh is 2×2×1 for its energies, in a primitive cell of 11.0×12.3×17.3 Å, and repeats over at least 10.5 Å for its relaxation. PBE0's exact exchange is cut off at 7 Å in both phases. No larger or smaller molecule was tried in the vapour. Every method shares rev-vdW-DF2's harmonic vibrations. The crystal has no thermal expansion or disorder, which overstates the entropy of sublimation and the pressure. The gas is ideal, with one conformer and any mirror image. Above its melting point the real pressure is the liquid's, which is lower. The vibrations come from finite differences, of 0.015 Å in the gas and 0.015 Å in the crystal, in a cell of 234 atoms at one k-point, with Phonopy and no dipole–dipole correction. Imaginary modes count as real, and none as under 8 cm⁻¹. By our own approximation, each group that can turn has a weak further spring, so that its entropy tends to a free rotor's and doesn't grow without limit.", "known_errors": ["In a check against measurements, rev-vdW-DF2 met our marks for enthalpies and temperatures, but missed our mark for changes between like compounds. They're mostly halides, carbonyls, cyclopentadienyls and β-diketonates, with no amide or alkoxide. Some vibrations, single points and gases' shapes were redone after its first scores.", "On 69 measured crystals the enthalpy's mean error was 13% in rev-vdW-DF2, 13% in r²SCAN-D4, 19% in r²SCAN+rVV10 and 11% in PBE0-D4, with biases of +8%, +3%, +17% and +3%. Part of that is the measurements', as two of one compound differ by 13% on average, in the 39 that have several. In rev-vdW-DF2 the change between 92 like pairs was off by 14 kJ/mol (81% of its mean size), with the right sign in 40 of the 53 changes of 10 kJ/mol or more.", "On 29, the kelvins at which a measured pressure is reached were off by 8%, 12%, 8% and 12%, in that order of methods, and the pressures by a mean 1.0, 1.6, 1.0 and 1.7 powers of ten. For the 16 metal-organics, hypothetical packings included, log10 of the calculated pressure over the measured one averaged +1.2, +1.9, +0.1 and +2.4, and 9 M(acac)3's entropies of sublimation were 12 to 20% too high, which r²SCAN+rVV10's high enthalpies offset.", "Hypothetical packings were off by 24% in 25 enthalpies and 15% in 6 temperatures, in rev-vdW-DF2. The worst temperature, ZrBr4's, was off by -44%.", "A second DFT program, our DFT code, repeated 44 early crystals' static energies on the same structures. It differed by a mean 1.5% in r²SCAN+rVV10, but was always lower in rev-vdW-DF2: by 4 to 7% for compounds with carbon, and by up to 18% for halides.", "In small crystals, 680 eV (six tested) or finer grids (five) moved the static energies by 0.6% at most. Another 3 Å on the least vacuum and the mesh's least repeat (eleven) moved them by up to 0.3%, or 2% in SbI3. A larger cell for the vibrations moved six crystals' entropies by up to 1.6%, and their lowest optical modes by up to 7%, but in 39 whose first cell had forces of over 0.04 eV/Å it moved the entropy by up to 6%, and in 17 of those a low mode by 10 to 58%. ", "For a random 30 early molecules of over 35 atoms, a longer search of the gas's shapes, from another seed, gained at most 0.6 kJ/mol (0.3% of the static energy). "], "spin": {"net_unpaired_electrons": "0", "about": "No other spin of the crystal's own molecule was calculated. The 4f shell of Gd is held in the core, and isn't counted."}, "sublimation": [{"change": "Gd(thd)3(bipy), crystal → Gd(thd)3(bipy), gas", "static_energy_kJ_per_mol": {"rev-vdW-DF2": 208.6, "r²SCAN-D4": 183.9, "r²SCAN+rVV10": 217.3, "PBE0-D4": 176.7, "range": "40.6 kJ/mol, 21% of their mean size"}, "enthalpy_at_298_K_kJ_per_mol": {"rev-vdW-DF2": 204.3, "r²SCAN-D4": 179.6, "r²SCAN+rVV10": 213.0, "PBE0-D4": 172.4, "range": "40.6 kJ/mol, 21% of their mean size"}, "entropy_at_298_K_and_1_bar_J_per_mol_K": 346, "zero_point_change_kJ_per_mol": -5.7}], "vapour_pressure_over_the_crystal": {"°C": [25, 200, 250, 300], "log10_Pa": {"r²SCAN-D4": [-8.4, 3.2, 5.0, 6.6], "r²SCAN+rVV10": [-14.2, -0.5, 1.7, 3.5], "PBE0-D4": [-7.1, 4.0, 5.8, 7.2]}, "K_at_which_it_is_133_Pa_(1_Torr)": {"rev-vdW-DF2": 512, "r²SCAN-D4": 449, "r²SCAN+rVV10": 534, "PBE0-D4": 431, "range": "103 K, 21% of their mean size"}}, "parts_of_the_first_static_energy_kJ_per_mol": {"parting_the_rigid_molecules_in_rev-vdW-DF2": 226.7, "their_relaxing_in_the_gas_in_rev-vdW-DF2": -18.1, "the_D4_term_of_r²SCAN-D4": 138.5, "the_D4_term_of_PBE0-D4": 220.9}, "in_rev-vdW-DF2": {"mean_bonds_Å": {"relaxed_crystal": {"Gd–O": 2.341, "Gd–N": 2.6}, "gas": {"Gd–O": 2.33, "Gd–N": 2.594}}, "crystal": {"density_g_per_cm3": 1.347, "short_contacts_between_molecules_Å": {"H···H": 2.03, "C···H": 2.7, "C···C": 3.39}, "lowest_optical_modes_at_Γ_cm-1": "27 30 30 33 37 39 40 41 43 45 47 47", "space_group": "P-1", "hall_symbol": "-P 1", "cell_Å_and_degrees": [10.96, 12.304, 17.281, 76.555, 85.893, 69.926], "fractional_sites": "Gd 0.8929 0.5485 0.2354; O 0.7657 0.4301 0.2849; O 0.0331 0.3598 0.2919; O 0.7532 0.6650 0.3127; O 0.0210 0.5880 0.3225; O 0.9153 0.7287 0.1640; O 0.7086 0.6511 0.1507; N 0.9169 0.4295 0.1254; N 0.1073 0.5033 0.1557; C 0.9357 0.2945 0.0133; C 0.3552 0.4327 0.0915; C 0.8214 0.3304 0.0557; C 0.3240 0.5105 0.1426; C 0.0412 0.3252 0.0284; C 0.2601 0.3920 0.0719; C 0.9087 0.2314 0.3224; C 0.8749 0.7202 0.3950; C 0.6963 0.8519 0.1333; C 0.8161 0.3990 0.1105; C 0.1989 0.5431 0.1735; C 0.0292 0.3921 0.0858; C 0.1361 0.4296 0.1050; C 0.7852 0.3193 0.3130; C 0.0265 0.2556 0.3106; C 0.7586 0.7194 0.3664; C 0.0001 0.6525 0.3736; C 0.8293 0.8314 0.1461; C 0.6425 0.7623 0.1367; C 0.6885 0.1582 0.3824; C 0.5742 0.3725 0.3840; C 0.5900 0.3049 0.2569; C 0.2697 0.1991 0.3079; C 0.1618 0.0751 0.2616; C 0.1638 0.0750 0.4074; C 0.5477 0.6996 0.4175; C 0.5564 0.8930 0.3328; C 0.6346 0.8289 0.4737; C 0.2454 0.5817 0.3825; C 0.1120 0.5909 0.5060; C 0.1164 0.7793 0.4112; C 0.8048 0.0105 0.1999; C 0.8431 0.0170 0.0536; C 0.0218 0.8973 0.1542; C 0.4172 0.9271 0.1077; C 0.4773 0.7439 0.0530; C 0.4414 0.7309 0.1994; C 0.6617 0.2862 0.3350; C 0.1561 0.1511 0.3221; C 0.6259 0.7852 0.3990; C 0.1184 0.6516 0.4176; C 0.8752 0.9387 0.1380; C 0.4949 0.7938 0.1237; H 0.9432 0.2456 0.9669; H 0.4527 0.4038 0.0668; H 0.7366 0.3080 0.0457; H 0.3950 0.5451 0.1593; H 0.1296 0.2999 0.9937; H 0.2819 0.3327 0.0309; H 0.9147 0.1391 0.3432; H 0.8691 0.7689 0.4410; H 0.6317 0.9438 0.1197; H 0.7281 0.4328 0.1439; H 0.1696 0.6021 0.2149; H 0.5954 0.1429 0.3977; H 0.7414 0.1410 0.4384; H 0.7450 0.0925 0.3482; H 0.5533 0.4649 0.3511; H 0.6210 0.3618 0.4409; H 0.4820 0.3550 0.3973; H 0.4969 0.2888 0.2698; H 0.6483 0.2447 0.2195; H 0.5691 0.3971 0.2233; H 0.3627 0.1252 0.3190; H 0.2641 0.2595 0.3471; H 0.2690 0.2496 0.2461; H 0.1555 0.1281 0.2000; H 0.0818 0.0387 0.2703; H 0.2542 0.9999 0.2682; H 0.2593 0.0039 0.4180; H 0.0884 0.0330 0.4181; H 0.1519 0.1296 0.4515; H 0.5940 0.6230 0.4662; H 0.5416 0.6655 0.3651; H 0.4488 0.7459 0.4362; H 0.4540 0.9318 0.3490; H 0.5603 0.8670 0.2758; H 0.6019 0.9621 0.3247; H 0.6840 0.8954 0.4621; H 0.6863 0.7553 0.5226; H 0.5359 0.8719 0.4943; H 0.2474 0.4918 0.3819; H 0.3285 0.5744 0.4181; H 0.2588 0.6261 0.3208; H 0.0233 0.6383 0.5351; H 0.1961 0.5879 0.5390; H 0.1148 0.4990 0.5121; H 0.0301 0.8324 0.4392; H 0.1185 0.8257 0.3485; H 0.2028 0.7769 0.4415; H 0.6988 0.0460 0.1904; H 0.8397 0.0858 0.1962; H 0.8246 0.9543 0.2606; H 0.7376 0.0557 0.0429; H 0.8826 0.0899 0.0457; H 0.8859 0.9659 0.0079; H 0.0521 0.9752 0.1493; H 0.0792 0.8458 0.1117; H 0.0464 0.8406 0.2143; H 0.4463 0.9765 0.0520; H 0.4276 0.9666 0.1569; H 0.3130 0.9407 0.1022; H 0.5350 0.6487 0.0629; H 0.5085 0.7909 0.9968; H 0.3741 0.7548 0.0465; H 0.3400 0.7394 0.1889; H 0.4418 0.7711 0.2499; H 0.5012 0.6364 0.2165"}, "gas": {"Gd(thd)3(bipy)": {"search": "The learned potential OrbMol-v2 relaxed 32 shaken starts, with any groups turned, and no other isomer tried. DFT relaxed the shape that it has in the crystal's start, and the potential's lowest. The second ended lower, by 3.9 kJ/mol.", "ligand_atoms_at_bonding_distance": "Gd has 2 N and 6 O", "dipole_D": 6.35, "symmetry_within_0.3_Å": {"symmetry_number": 1, "is_chiral": true}, "lowest_modes_cm-1": "14 16 18 19 23 24 26 31 33 34 36 38", "structure_Å": "Gd -0.038 -0.044 -0.118; O -1.264 1.352 1.273; O -1.392 -1.413 1.259; O 1.647 1.315 0.704; O 1.473 -1.433 0.958; O 1.501 -0.306 -1.856; O -0.286 1.790 -1.524; N -2.391 -0.284 -1.208; N -0.576 -2.236 -1.376; C -5.104 -0.639 -1.706; C -1.106 -4.757 -2.424; C -4.616 0.606 -1.317; C 0.183 -4.418 -2.022; C -4.214 -1.699 -1.856; C -2.124 -3.815 -2.299; C -2.790 0.033 2.521; C 3.189 -0.063 1.869; C 1.740 1.874 -2.765; C -3.249 0.734 -1.075; C 0.401 -3.140 -1.508; C -2.851 -1.489 -1.607; C -1.829 -2.554 -1.763; C -2.198 1.250 2.144; C -2.359 -1.235 2.065; C 2.726 1.173 1.369; C 2.534 -1.291 1.662; C 2.148 0.541 -2.561; C 0.544 2.425 -2.260; C -3.741 2.442 3.832; C -1.400 3.234 3.401; C -3.164 3.485 1.629; C -2.520 -3.746 1.895; C -4.589 -2.395 2.305; C -2.837 -2.614 4.108; C 2.560 3.501 2.230; C 3.976 2.981 0.218; C 4.747 2.305 2.506; C 3.257 -3.638 1.208; C 1.945 -3.072 3.275; C 4.361 -2.417 3.094; C 3.009 -1.117 -4.196; C 4.294 -0.626 -2.091; C 4.257 1.046 -3.958; C 1.113 4.609 -3.514; C -1.260 3.887 -3.166; C 0.135 4.626 -1.206; C -2.648 2.586 2.769; C -3.078 -2.498 2.590; C 3.521 2.475 1.602; C 3.052 -2.589 2.316; C 3.434 -0.010 -3.212; C 0.155 3.887 -2.560; H -6.170 -0.788 -1.891; H -1.321 -5.745 -2.837; H -5.277 1.465 -1.192; H 1.012 -5.123 -2.105; H -4.583 -2.679 -2.157; H -3.134 -4.062 -2.625; H -3.598 0.057 3.248; H 4.098 -0.065 2.459; H 2.367 2.508 -3.382; H -2.806 1.681 -0.759; H 1.390 -2.812 -1.183; H -3.409 1.816 4.675; H -4.663 2.006 3.416; H -3.996 3.436 4.234; H -0.605 3.347 2.651; H -1.011 2.613 4.225; H -1.654 4.227 3.808; H -3.419 4.484 2.019; H -4.073 3.058 1.171; H -2.396 3.599 0.851; H -1.437 -3.844 2.060; H -2.683 -3.703 0.807; H -3.022 -4.644 2.287; H -4.776 -2.274 1.225; H -5.051 -1.544 2.826; H -5.097 -3.315 2.639; H -3.316 -3.528 4.497; H -3.250 -1.752 4.653; H -1.759 -2.671 4.327; H 2.220 3.165 3.223; H 1.675 3.637 1.593; H 3.069 4.471 2.350; H 4.459 3.967 0.317; H 3.117 3.068 -0.464; H 4.704 2.288 -0.235; H 5.482 1.608 2.074; H 4.468 1.942 3.508; H 5.248 3.279 2.631; H 2.313 -3.826 0.677; H 3.605 -4.587 1.647; H 4.011 -3.301 0.477; H 0.994 -3.186 2.733; H 1.792 -2.350 4.093; H 2.224 -4.042 3.719; H 4.252 -1.702 3.924; H 5.180 -2.072 2.442; H 4.661 -3.385 3.526; H 2.416 -1.885 -3.679; H 3.899 -1.595 -4.638; H 2.398 -0.703 -5.015; H 3.724 -1.386 -1.538; H 5.195 -1.094 -2.520; H 4.614 0.144 -1.370; H 5.168 0.580 -4.367; H 4.569 1.863 -3.289; H 3.699 1.481 -4.802; H 1.164 4.111 -4.495; H 2.132 4.671 -3.101; H 0.759 5.639 -3.679; H -1.969 3.384 -2.493; H -1.274 3.363 -4.136; H -1.601 4.923 -3.330; H -0.232 5.657 -1.342; H 1.147 4.676 -0.770; H -0.517 4.103 -0.491"}}}, "doubts": ["Some of these results are doubtful; see the notes after them."], "notes_on_the_results": {"doubts": ["Free Gd(thd)3(bipy) has 1 mode under 15 cm⁻¹ in size. Unless it's only a group's turning, such a mode swings too far in the harmonic model, and each may overstate the pressure two to four times."]}, "run_times": ["r²SCAN single point on a molecule, to choose its spin, in VASP (117 atoms): 111 s on 32 vCPUs (AMD EPYC).", "rev-vdW-DF2 relaxation of a crystal and its cell in VASP (234 atoms): 1,496 s on 32 vCPUs (AMD EPYC).", "rev-vdW-DF2 force constants of a crystal by finite differences in VASP, 19 runs (234 atoms): 1,681 to 3,367 s each on 32 vCPUs (AMD EPYC, Intel Xeon).", "phonons and free energies from the force constants, in Phonopy (234 atoms): 7 s on 4 vCPUs (AMD EPYC).", "single points on a crystal, up to r²SCAN+rVV10, in VASP (234 atoms): 1,370 s on 32 vCPUs (AMD EPYC).", "single points on a crystal, up to PBE0, in VASP (234 atoms): 7,082 s on 32 vCPUs (AMD EPYC).", "rev-vdW-DF2 single point on a molecule in its crystal's shape, in VASP (117 atoms): 346 s on 32 vCPUs (Intel Xeon).", "a search of a molecule's shapes, with the learned potential OrbMol-v2 (117 atoms): 852 s on 8 vCPUs (AMD EPYC).", "rev-vdW-DF2 relaxation of a molecule in VASP, 2 runs (117 atoms): 3,143 to 10,911 s each on 32 vCPUs (AMD EPYC, Intel Xeon).", "rev-vdW-DF2 force constants of a molecule by finite differences in VASP, 51 runs (117 atoms): 1,319 to 3,724 s each on 32 vCPUs (AMD EPYC, Intel Xeon).", "single points on a molecule, up to r²SCAN+rVV10, in VASP (117 atoms): 1,059 s on 32 vCPUs (Intel Xeon).", "single points on a molecule, up to PBE0, in VASP (117 atoms): 1,633 s on 32 vCPUs (Intel Xeon)."]}